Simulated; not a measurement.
{"formula": "GeTe", "space_group": "R3m", "property": "the elastic constants, and the bulk, shear and Young's moduli", "method": {"name": "small strains, starting from the crystal as relaxed in LDA", "program": "our DFT code", "run_in": "LDA", "as_run": ["Our DFT code strained the relaxed crystal, in LDA."], "by_quantity": ["bulk modulus: LDA, Hill's mean"], "in_general": "The cell is strained slightly along each independent direction, its atoms are relaxed, and the elastic constants are read from the stresses, in the ground state's own method and magnetic order. The moduli are Hill's means for a dense polycrystal at 0 K. They say how a perfect crystal gives at first, and nothing of when it yields or breaks. Our DFT code, VASP or ABINIT gives the forces and stresses, and our own scripts fit the constants to them. Outside our DFT code they also relax the atoms, and they correct VASP's stress for its cutoff."}, "notes": ["Our DFT code strained the relaxed crystal, in LDA."], "caution": "Some of these results are doubtful; see the notes after them.", "values": {"bulk_modulus_in_GPa": 47, "shear_modulus_in_GPa": 36, "Young's_modulus_in_GPa": 85}, "structure": {"cell": {"a": 4.131, "c": 10.38}, "sites": [["Ge", "3a", 0, 0, 0], ["Te", "3a", 0, 0, 0.4766]], "relaxed_in": "LDA", "starting_structure": "a calculated one from the Materials Project"}, "notes_on_the_results": {"notes": ["Elastic constants in GPa (atoms relaxed under strains of about 1%, x along a and y in the plane of a and b): C₁₁ = 113, C₁₂ = 19.1, C₁₃ = 27.9, C₃₃ = 60.1, C₄₄ = 44.6, C₁₄ = −24.3.", "A polycrystal, by Hill's mean: bulk modulus 46.9 GPa, shear modulus 35.6 GPa, Young's modulus 85.2 GPa, Poisson's ratio 0.20. The crystal is so anisotropic that the mean is only a rough guide, since Reuss's and Voigt's bounds put the shear modulus between 29.9 and 41.3 GPa."]}, "run_times": {"this_calculation": ["Our DFT code, LDA relaxation in a fixed cell for the elastic constants, 5 runs (2 atoms, 1,024 k-points): from 6 s (3 steps) to 14 s (5 steps) on 4 vCPUs (AMD EPYC), summing to 52 s."]}}